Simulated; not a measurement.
{"material": "amorphous Si₆₄Sr₃₆ oxide", "family": "silicate, aluminate and oxynitride glasses", "design": {"Al": 0, "Mg": 0, "Sr": 36, "La": 0, "Y": 0, "Sc": 0, "Ta": 0, "Ti": 0, "nitrogen": 0}, "nominal_atomic_percent": {"Si": 24.24, "Sr": 13.64, "O": 62.12}, "method": "A learned potential (a NEP fitted to r²SCAN) cooled 16 melts of about 400 atoms from 3840 K at 7 K/ps in LAMMPS. Anions were kept from pairing in the melts, and any percentage of N in the name is of the anions. The densities and neighbours are the potential's, at 300 K, over the 16 that stayed amorphous. The mean coordination counts the anions around a cation, which lie within 2.1 Å of Si and 3.3 Å of Sr. The neighbours are counted in the same way. The rest are means over small cells, which the potential quenched faster. r²SCAN in the DFT code relaxed the atoms without spin, in a cell whose volume the potential had set, and HSE06 was run on the result. A gap lies between a cell's highest filled and lowest empty levels at Γ, so tail and defect states count. The formation energy is from the elements' crystals and O₂ and N₂ molecules, with no correction. The quench is many orders of magnitude faster than any real melt's, and the glass has no hydrogen or pores, so a deposited film may be denser or lighter. This composition may crystallise or unmix when it is really melted.", "check_against_measurements": {"summary": "This method's density was compared with 56 measurements on bulk silicate, aluminate and oxynitride glasses, of which 23 were new after the potential's last refit. It was 4% low on average and 11% low at worst, in the only glass with Ta, and a change between two glasses was off by 3.7% (root mean square). Only one glass had Ti, and every one with nitrogen also had Mg, Sr, Sc, Y or La. The number density is the same quantity over the known mean mass, so it has the same errors. No deposited film was compared, and nor was any gap, formation energy or coordination number.", "properties": {"density": {"bar": "met", "least_change_taken_as_resolved": "8%"}, "number density": {"bar": "met", "least_change_taken_as_resolved": "8%"}}}, "density_g_per_cm3": {"mean": 3.166, "standard_error": 0.007}, "atoms_per_nm3": {"mean": 66.44, "standard_error": 0.159}, "mean_coordination": {"mean": 4.987, "standard_error": 0.014}, "formation_energy_ev_per_atom": {"mean": -3.081, "standard_error": 0.005}, "r2scan_gap_ev": {"mean": 4.214, "standard_error": 0.049}, "hse06_gap_ev": {"mean": 5.277, "standard_error": 0.052}, "each_glass_density_g_per_cm3": [3.15, 3.165, 3.127, 3.217, 3.133, 3.203, 3.189, 3.154, 3.2, 3.11, 3.156, 3.183, 3.183, 3.152, 3.171, 3.161], "neighbours": {"Si": {"O": {"number": 4.003, "distance_angstrom": 1.635}}, "Sr": {"O": {"number": 6.735, "distance_angstrom": 2.666}}}, "small_cells": {"asked": 6, "relaxed": 6, "with_hse06": 6, "whose_relaxation_ended_early": 0, "with_crystalline_order": 0}, "run_times": ["a learned potential's quench at 7 K/ps in LAMMPS, 4 melts to a run, 4 runs (399 to 401 atoms): 2,567 to 3,447 s each on 4 vCPUs (AMD EPYC).", "a learned potential's quench of 6 small cells in LAMMPS (79 atoms): 168 s on 4 vCPUs (AMD EPYC).", "r²SCAN relaxation, 6 runs (79 to 82 atoms): 28 to 60 s each on 16 vCPUs (AMD EPYC, Intel Xeon).", "r²SCAN single point, 6 runs (79 to 82 atoms): 6 to 22 s each on 16 vCPUs (AMD EPYC, Intel Xeon).", "HSE06 single point, 6 runs (79 to 82 atoms): 13 to 33 s each on 16 vCPUs (AMD EPYC, Intel Xeon)."]}